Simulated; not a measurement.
{"material": "YPd2Si", "space_group": "Pnma (62)", "method": "Plane-wave PAW DFT in our DFT code, on a perfect, fully ordered crystal, which may really be disordered, or stable only at another pressure or temperature. The main method, r²SCAN, relaxed it at 0 K within its space group, and searched its primitive cell for a lower electronic or magnetic state. Its Fermi surface is in r²SCAN, PBEsol, LAK (the meta-GGA of Lebeda, Aschebrock and Kümmel), HSE06 and r²SCAN with spin–orbit coupling, all from that structure and any moments, with no further search. Spin–orbit coupling is left out unless it's named. The interpolated bands were cut into sheets at a row of energies, for a thermal mean at 295 K, and Chambers's formula was summed over the electrons' semiclassical orbits on them, without magnetic breakdown. Except in any section on phonons, the scattering isn't calculated. Every state is assumed to have either the same mean free path λ or the same relaxation time, whose size then cancels from the weak-field Hall coefficient. In PBEsol, LAK, HSE06 and r²SCAN with spin–orbit coupling the sheets are the program's coarser ones, since the run with the usual ones failed. The Hall tensors for assumed scattering in PBEsol, LAK, HSE06 and r²SCAN with spin–orbit coupling, at 295 K, and any bands' parts of them, come instead from further runs, in which our own code summed the weak-field limit of Chambers's formula over the sheets' triangles, with no orbits. Those sheets were cut at the usual accuracy, though in PBEsol, LAK, HSE06 and r²SCAN with spin–orbit coupling without the program's optional refinement.", "definitions": "The Hall tensor R is that of E = (R B) × J, and is negative for electrons. Its mean is a third of its trace. The Hall density is 1/|eR|, from that mean, and counts the carriers only for a single round pocket. ρλ is the resistivity times an equal path, and its mean is that of the mean conductivity. The Hall mobility is the size of the mean R over the mean resistivity, so in an anisotropic metal it mixes directions. It's left out where the anisotropy is extreme, or puts it above the mobility for every choice of axes. The ballistic conductance is per area of the named plane. x lies along a, y in the plane of a and b, and z at right angles to both.", "tests": "Our tests, as shares of a Hall tensor's largest component (or of 0.5e-10 m³/C, if that is more), for assumed scattering: in the main method, finer meshes and sheets moved about 4,000 metals' tensors at 0 K by a median 0.3%, about one in 100 by over 10%, and the worst by 56%. Our own sum over the triangles stands in for the orbits where the usual sheets failed, where ρλ differs over tenfold between directions, or where the tensors at 0 and 295 K lie very far apart. In PBEsol, VASP with BoltzTraP2 repeated 131 cells of up to 8 atoms within a median 2.5% for equal paths and 5% for equal times, though a tenth were over about 20% off, and the worst 73%. The finer settings moved the mean transverse magnetoresistance at 100 T nm by a median 0.3% of itself and up to 20%, where it's over 0.001%. HSE06's k-mesh is twice as coarse as the others', and neither it nor the phonons' meshes were tested.", "lab_check": "Our Hall coefficients missed their lab check, which was fixed beforehand for equal paths. In 15 nonmagnetic compounds at room temperature, two of them silicides and none an aluminide, the main method's differed from the measured ones by a median 59%, with one sign wrong, and 5 of 14 elements' signs were wrong too. For equal times the compounds' differed by 57%, with no sign wrong. With the phonons' own scattering they differed by 39%, with no sign wrong, in the 14 that gave a value. Most of the measurements are of films or were read off figures, and three doubtful ones were left out. Other studies of three of our worst misses, which we looked for only afterwards, differ from those used by up to tenfold and lie nearer to ours, so these figures may overstate our errors up to twofold.", "series": ["Crystals in Pnma with 8 Pd, 4 Y and 4 X in the primitive cell: Hall coefficients"], "doubts": ["Some of these results are doubtful; see the notes after them."], "with_the_phonons'_scattering": "Its phonons weren't calculated, so its stability is unchecked too.", "Hall_coefficient_at_295_K_for_assumed_scattering_1e-10_m3_C": {"r²SCAN": {"equal_mean_free_paths": {"field along a": -2.92, "field along b": 2.58, "field along c": -7.87, "mean": -2.73}, "equal_relaxation_times": {"field along a": -11.1, "field along b": 2.53, "field along c": -6.27, "mean": -4.95}}, "PBEsol": {"equal_mean_free_paths": {"field along a": -2.93, "field along b": 1.56, "field along c": -7.72, "mean": -3.03}, "equal_relaxation_times": {"field along a": -10.6, "field along b": 0.448, "field along c": -6.22, "mean": -5.47}}, "LAK": {"equal_mean_free_paths": {"field along a": -3.25, "field along b": 4.43, "field along c": -6.54, "mean": -1.79}, "equal_relaxation_times": {"field along a": -11.0, "field along b": 5.34, "field along c": -5.46, "mean": -3.71}}, "HSE06": {"equal_mean_free_paths": {"field along a": -3.74, "field along b": 3.14, "field along c": -8.31, "mean": -2.97}, "equal_relaxation_times": {"field along a": -12.4, "field along b": 2.03, "field along c": -6.01, "mean": -5.46}}, "r²SCAN with spin–orbit coupling": {"equal_mean_free_paths": {"field along a": -3.06, "field along b": 2.66, "field along c": -9.19, "mean": -3.2}, "equal_relaxation_times": {"field along a": -12.0, "field along b": 3.19, "field along c": -7.0, "mean": -5.26}}}, "its_mean_for_equal_paths": {"sign": "All 5 methods with a value have it negative, though they share that assumption.", "range_across_methods_1e-10_m3_C": 1.41, "as_percent_of_their_mean_size": 51.0}, "from_that_mean": {"r²SCAN": {"sign": "as of electrons", "Hall_density_1e22_per_cm3": 2.28, "Hall_density_per_atom": 0.4, "Hall_mobility_for_each_nm_of_path_cm2_V_s": 0.935}, "PBEsol": {"sign": "as of electrons", "Hall_density_1e22_per_cm3": 2.06, "Hall_density_per_atom": 0.361, "Hall_mobility_for_each_nm_of_path_cm2_V_s": 1.05}, "LAK": {"sign": "as of electrons", "Hall_density_1e22_per_cm3": 3.49, "Hall_density_per_atom": 0.612, "Hall_mobility_for_each_nm_of_path_cm2_V_s": 0.623}, "HSE06": {"sign": "as of electrons", "Hall_density_1e22_per_cm3": 2.1, "Hall_density_per_atom": 0.368, "Hall_mobility_for_each_nm_of_path_cm2_V_s": 0.953}, "r²SCAN with spin–orbit coupling": {"sign": "as of electrons", "Hall_density_1e22_per_cm3": 1.95, "Hall_density_per_atom": 0.342, "Hall_mobility_for_each_nm_of_path_cm2_V_s": 1.05}}, "by_band_in_r²SCAN_for_equal_paths": {"about": "The bands near the Fermi level, upwards in energy, but for those with next to no part. Two that a screw axis sticks together on a face of the zone count as one.", "bands": [{"percent_of_the_conductivity": 46.2, "part_of_the_mean_Hall_coefficient_1e-10_m3_C": 9.11}, {"percent_of_the_conductivity": 53.8, "part_of_the_mean_Hall_coefficient_1e-10_m3_C": -11.8}]}, "magnetoresistance": {"about": "The rise of the resistivity in a field, in % and to no finer than 0.001, for equal paths. It depends only on the field times the path. A mean is over fields and currents along x, y and z. These values have no lab check.", "transverse_mean": {"r²SCAN": {"100 T nm": 2.4, "1000 T nm": 64.0}, "PBEsol": {"100 T nm": 2.4, "1000 T nm": 64.0}, "LAK": {"100 T nm": 2.4, "1000 T nm": 65.0}, "HSE06": {"100 T nm": 2.4, "1000 T nm": 68.0}, "r²SCAN with spin–orbit coupling": {"100 T nm": 3.5, "1000 T nm": 77.0}}, "longitudinal_mean": {"r²SCAN": {"100 T nm": 1.0, "1000 T nm": 17.0}, "PBEsol": {"100 T nm": 1.0, "1000 T nm": 18.0}, "LAK": {"100 T nm": 1.0, "1000 T nm": 18.0}, "HSE06": {"100 T nm": 0.88, "1000 T nm": 15.0}, "r²SCAN with spin–orbit coupling": {"100 T nm": 0.92, "1000 T nm": 13.0}}, "in_r²SCAN_at_100_T_nm": {"field along x": {"current along x": 0.74, "current along y": 1.8, "current along z": 2.8}, "field along y": {"current along x": 1.2, "current along y": 0.93, "current along z": 2.6}, "field along z": {"current along x": 2.8, "current along y": 3.4, "current along z": 1.4}}}, "Fermi_surface": {"r²SCAN": {"rho_lambda_1e-16_ohm_m2": {"along a": 31.3, "along b": 20.0, "along c": 48.4, "mean": 29.3}, "mean_speed_1e5_m_s": 3.59, "ballistic_conductance_1e15_S_m2": {"(001)": 0.186, "(100)": 0.247, "(010)": 0.333, "(110)": 0.284, "(101)": 0.216, "(011)": 0.249, "(111)": 0.244}}, "PBEsol": {"rho_lambda_1e-16_ohm_m2": {"along a": 30.8, "along b": 19.9, "along c": 47.5, "mean": 28.9}, "mean_speed_1e5_m_s": 3.36, "ballistic_conductance_1e15_S_m2": {"(001)": 0.19, "(100)": 0.249, "(010)": 0.336, "(110)": 0.288, "(101)": 0.219, "(011)": 0.252, "(111)": 0.248}}, "LAK": {"rho_lambda_1e-16_ohm_m2": {"along a": 30.4, "along b": 18.9, "along c": 52.8, "mean": 28.7}, "mean_speed_1e5_m_s": 3.58, "ballistic_conductance_1e15_S_m2": {"(001)": 0.175, "(100)": 0.254, "(010)": 0.346, "(110)": 0.293, "(101)": 0.214, "(011)": 0.254, "(111)": 0.248}}, "HSE06": {"rho_lambda_1e-16_ohm_m2": {"along a": 35.9, "along b": 20.1, "along c": 53.9, "mean": 31.2}, "mean_speed_1e5_m_s": 4.4, "ballistic_conductance_1e15_S_m2": {"(001)": 0.162, "(100)": 0.219, "(010)": 0.325, "(110)": 0.269, "(101)": 0.198, "(011)": 0.239, "(111)": 0.23}}, "r²SCAN with spin–orbit coupling": {"rho_lambda_1e-16_ohm_m2": {"along a": 31.7, "along b": 21.4, "along c": 49.0, "mean": 30.4}, "mean_speed_1e5_m_s": 3.5, "ballistic_conductance_1e15_S_m2": {"(001)": 0.182, "(100)": 0.24, "(010)": 0.315, "(110)": 0.272, "(101)": 0.212, "(011)": 0.238, "(111)": 0.236}}}, "at_0_K": {"Hall_coefficient_1e-10_m3_C": {"r²SCAN": {"equal_mean_free_paths": {"field along a": -3.26, "field along b": 4.57, "field along c": -8.77, "mean": -2.48}, "equal_relaxation_times": {"field along a": -11.8, "field along b": 3.49, "field along c": -6.54, "mean": -4.94}}}, "largest_change_of_a_component_with_finer_meshes_and_sheets_in_r²SCAN": {"equal_mean_free_paths": {"1e-10_m3_C": 0.013, "percent_of_the_largest_component": 0.1}, "equal_relaxation_times": {"1e-10_m3_C": 0.032, "percent_of_the_largest_component": 0.3}}}, "copper_calculated_likewise": {"Hall_coefficient_at_295_K_1e-10_m3_C": {"with_the_phonons'_scattering": {"r²SCAN": -0.399, "PBEsol": -0.389, "RPBE": -0.477}, "equal_mean_free_paths": {"r²SCAN": -0.357, "PBEsol": -0.358, "LAK": -0.35, "HSE06": -0.375}, "equal_relaxation_times": {"r²SCAN": -0.452, "PBEsol": -0.453, "LAK": -0.444, "HSE06": -0.472}}, "transverse_magnetoresistance_at_100_T_nm_percent": {"r²SCAN": 0.027, "PBEsol": 0.027, "LAK": 0.027, "HSE06": 0.028}}, "structure_in_r²SCAN": {"conventional_cell": {"lengths_A": [7.3381, 6.9315, 5.5102], "angles_deg": [90.0, 90.0, 90.0]}, "primitive_vectors_A": [[7.3381, 0.0, 0.0], [0.0, 6.9315, 0.0], [0.0, 0.0, 5.5102]], "fractional_sites": [["Y", 0.0293, 0.25, 0.1421], ["Y", 0.4707, 0.75, 0.6421], ["Y", 0.9707, 0.75, 0.8579], ["Y", 0.5293, 0.25, 0.3579], ["Pd", 0.1765, 0.0522, 0.5941], ["Pd", 0.3235, 0.9478, 0.0941], ["Pd", 0.8235, 0.5522, 0.4059], ["Pd", 0.6765, 0.4478, 0.9059], ["Pd", 0.8235, 0.9478, 0.4059], ["Pd", 0.6765, 0.0522, 0.9059], ["Pd", 0.1765, 0.4478, 0.5941], ["Pd", 0.3235, 0.5522, 0.0941], ["Si", 0.3769, 0.25, 0.8573], ["Si", 0.1231, 0.75, 0.3573], ["Si", 0.6231, 0.75, 0.1427], ["Si", 0.8769, 0.25, 0.6427]]}, "notes_on_the_results": {"doubts": ["In r²SCAN its bands' parts of the mean Hall coefficient for equal paths nearly cancel, so unequal scattering could change even its sign.", "In r²SCAN its ρλ differs 2.4-fold between directions, so a polycrystal's Hall coefficient can lie far from this mean."]}, "run_times": ["r²SCAN relaxation of the crystal, with a search for lower electronic states, in our DFT code (16 atoms): 396 s on 32 vCPUs (Intel Xeon).", "r²SCAN Fermi sheets at 295 K, with their orbits in a magnetic field, in our DFT code (16 atoms): 690 s on 16 vCPUs (Intel Xeon).", "r²SCAN Fermi sheets at 0 K, with their orbits in a magnetic field, in our DFT code, 2 runs (16 atoms): 72 to 105 s each on 16 vCPUs (Intel Xeon).", "PBEsol Fermi sheets at 295 K, with their orbits in a magnetic field, in our DFT code, in which at least one calculation stopped for want of memory: 349 s on 16 vCPUs (Intel Xeon).", "PBEsol Fermi sheets at 295 K, with their orbits in a magnetic field, in our DFT code (16 atoms): 77 s on 16 vCPUs (AMD EPYC).", "LAK Fermi sheets at 295 K, with their orbits in a magnetic field, in our DFT code, in which at least one calculation stopped for want of memory: 318 s on 16 vCPUs (Intel Xeon).", "LAK Fermi sheets at 295 K, with their orbits in a magnetic field, in our DFT code (16 atoms): 145 s on 16 vCPUs (Intel Xeon).", "HSE06 Fermi sheets at 295 K, with their orbits in a magnetic field, in our DFT code, in which at least one calculation stopped for want of memory: 219 s on 16 vCPUs (AMD EPYC).", "HSE06 Fermi sheets at 295 K, with their orbits in a magnetic field, in our DFT code (16 atoms): 138 s on 16 vCPUs (Intel Xeon).", "r²SCAN with spin–orbit coupling Fermi sheets at 295 K, with their orbits in a magnetic field, in our DFT code, in which at least one calculation stopped for want of memory: 645 s on 16 vCPUs (Intel Xeon).", "r²SCAN with spin–orbit coupling Fermi sheets at 295 K, with their orbits in a magnetic field, in our DFT code (16 atoms): 113 s on 16 vCPUs (AMD EPYC).", "PBEsol Fermi sheets at 295 K, for the sum over their triangles, in our DFT code (16 atoms): 55 s on 16 vCPUs (Intel Xeon).", "LAK Fermi sheets at 295 K, for the sum over their triangles, in our DFT code (16 atoms): 87 s on 16 vCPUs (Intel Xeon).", "HSE06 Fermi sheets at 295 K, for the sum over their triangles, in our DFT code (16 atoms): 229 s on 16 vCPUs (Intel Xeon).", "r²SCAN with spin–orbit coupling Fermi sheets at 295 K, for the sum over their triangles, in our DFT code (16 atoms): 171 s on 16 vCPUs (AMD EPYC)."]}